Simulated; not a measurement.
{"series": "Loss of OMe from Si(OMe)ₙH₄₋ₙ as a radical, in the gas", "what_changes": "the number of OMe ligands, n", "about": "These values are gathered from the members' own records, and the series may have further members that aren't given here. A pair of members is compared in the methods that have both. The methods disagree on it if two put it in opposite orders, each by more than any stated margin, and it's otherwise too close to tell if one is within that margin. Signs are counted likewise. A percentage is null where the mean size is within the margin. Agreement between methods doesn't show that they're right.", "quantities": [{"quantity": "the reaction's enthalpy at 298 K, in kJ/mol", "methods_and_checks": ["Single points, in Gaussian bases, on PBE0-D3(BJ) structures, with shared vibrational and spin–orbit terms. CCSD(T) is in a triple-zeta basis, with MP2's correction to quadruple zeta. A member may never have been made. The check that follows covers only the members that are marked as within it. On 36 measured main-group bond enthalpies (nearly all to H, halogens or alkyls, and none of them to Ga or In), ωB97M-V is off by a mean of 10 kJ/mol (3.1%), and passes the marks that were set beforehand."], "members": [{"member": "SiH3(OMe)", "ωB97M-V": 456.8, "PBE0-D3(BJ)": 428.9, "r²SCAN-D4": 422.6, "ωB97M(2)": 461.2, "CCSD(T)": 461.5}, {"member": "SiH(OMe)3", "ωB97M-V": 507.7, "PBE0-D3(BJ)": 475.9, "r²SCAN-D4": 471.5, "ωB97M(2)": 510.3, "CCSD(T)": 514.8}, {"member": "Si(OMe)4", "ωB97M-V": 520.0, "PBE0-D3(BJ)": 486.7, "r²SCAN-D4": 480.6, "ωB97M(2)": 519.8, "CCSD(T)": 525.5}], "agreement": {"margin": 4.0, "all methods": {"on_each_member's_sign": {"agree": 3, "disagree": 0}, "on_each_pair's_order": {"agree": 3, "disagree": 0}}, "PBE0-D3(BJ) against ωB97M-V": {"on_each_member's_sign": {"agree": 3, "disagree": 0}, "on_each_pair's_order": {"agree": 3, "disagree": 0}, "mean_difference": -31.0, "mean_absolute_difference_as_percent_of_the_mean_size": 6.3, "mean_absolute_difference_in_changes_between_members_as_percent_of_their_mean_size": 8.5}, "r²SCAN-D4 against ωB97M-V": {"on_each_member's_sign": {"agree": 3, "disagree": 0}, "on_each_pair's_order": {"agree": 3, "disagree": 0}, "mean_difference": -36.6, "mean_absolute_difference_as_percent_of_the_mean_size": 7.4, "mean_absolute_difference_in_changes_between_members_as_percent_of_their_mean_size": 8.2}, "ωB97M(2) against ωB97M-V": {"on_each_member's_sign": {"agree": 3, "disagree": 0}, "on_each_pair's_order": {"agree": 3, "disagree": 0}, "mean_difference": 2.27, "mean_absolute_difference_as_percent_of_the_mean_size": 0.5, "mean_absolute_difference_in_changes_between_members_as_percent_of_their_mean_size": 7.3}, "CCSD(T) against ωB97M-V": {"on_each_member's_sign": {"agree": 3, "disagree": 0}, "on_each_pair's_order": {"agree": 3, "disagree": 0}, "mean_difference": 5.77, "mean_absolute_difference_as_percent_of_the_mean_size": 1.2, "mean_absolute_difference_in_changes_between_members_as_percent_of_their_mean_size": 3.8}}}, {"quantity": "the length of the bond that breaks, in Å", "methods_and_checks": ["Relaxed in PBE0-D3(BJ), in the DFT code. On 33 measured gas-phase bond lengths, PBE0-D3(BJ) is off by a mean of 0.009 Å (0.5%), and passes the marks that were set beforehand."], "members": [{"member": "SiH3(OMe)", "PBE0-D3(BJ)": 1.642}, {"member": "SiH(OMe)3", "PBE0-D3(BJ)": 1.636}, {"member": "Si(OMe)4", "PBE0-D3(BJ)": 1.625}]}]}